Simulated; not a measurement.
{"formula": "Cs3CePu2Te6", "space_group": "C2/m", "property": "Bader charges", "method": {"name": "r²SCAN+rVV10, with Bader's analysis of the density", "program": "our DFT code", "known_error": "In our tests on over 100 crystals, our DFT code's and VASP's mean charges of an element differed by 0.01 e in the median, and by about 0.3 e at most, in perchlorates, where our DFT code's match a calculation with all the electrons."}, "notes": ["A Bader charge is not an oxidation state: in a salt it's usually smaller, and in an alloy it also counts how the atoms share the space.", "Our own script averages the atoms' charges, and gives any maximum of the density on a bond between two like atoms of a non-metal or metalloid to those atoms.", "The values leave out spin–orbit coupling.", "The remaining notes are on the crystal's structure and ground state.", "r²SCAN leaves the 4f electron of trivalent Ce at the Fermi level, which can make an insulator a metal. A partly filled 4f shell has several states in r²SCAN, and a calculation can end in one that is up to 0.1 eV per atom above the lowest.", "A partly filled 5f shell has several states in r²SCAN, and a calculation can end in one that is up to 0.1 eV per atom above the lowest, with another gap and another ranking of the magnetic orders.", "Beside the open 4f shell of trivalent Ce, Eu or Yb, the gap in r²SCAN+rVV10 usually opens at the 4f levels, and was 4 to 8 times too narrow in our tests on five oxides.", "r²SCAN+rVV10 can choose the wrong magnetic order, or give one to a crystal that really has none."], "caution": "The crystal's structure or ground state is in some doubt; see the notes after the results.", "values": {"mean_charges_e": {"Cs": 0.76, "Ce": 1.72, "Pu": 1.64, "Te": -1.21}, "mean_basin_volumes_Å3": {"Cs": 40.8, "Ce": 23.2, "Pu": 23.9, "Te": 50.2}}, "structure": {"cell": {"a": 8.089, "b": 13.893, "c": 9.212, "beta": 106.93}, "sites": [["Cs", "2a", 0, 0, 0], ["Cs", "4g", 0, 0.3351, 0], ["Ce", "2d", 0, 0.5, 0.5], ["Pu", "4h", 0, 0.1668, 0.5], ["Te", "4i", 0.2275, 0, 0.6932], ["Te", "8j", 0.2332, 0.3312, 0.6945]], "relaxed_in": "r²SCAN+rVV10", "starting_structure": "a calculated one from the Alexandria database"}, "ground_state": {"method": "r²SCAN+rVV10", "program": "our DFT code", "energy_above_hull_meV_per_atom": 0, "magnetic_order": "ferromagnetic", "kind_of_order_is_decided_in_this_method": false}, "notes_on_the_results": {"notes": ["The remaining notes are on the crystal's structure and ground state.", "The ground state's moments on plutonium are the spins alone, without the orbital moments that spin–orbit coupling brings. The real moments on plutonium, and their order, may be quite different, or they may vanish.", "The magnetic order is undecided, since the runs disagree on how the lowest states rank.", "The magnetic order is in doubt, since the runs that ranked the orders may have filled the orbitals differently.", "An earlier run with moments ended about 16 meV per atom below the ground state that is given, in a state of the electrons that the final runs didn't find again. So the crystal's energy is probably too high by about that, and the differences between its magnetic orders are in doubt."]}, "run_times": {"this_property": ["Our DFT code, r²SCAN+rVV10 single point with Bader charges (12 atoms, 100 k-points, spin-polarised): 9.2 min on 16 vCPUs (Intel Xeon)."]}}